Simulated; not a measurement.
{"formula": "C11H14O3S2", "space_group": "P2_1", "property": "Bader charges", "method": {"name": "r²SCAN+rVV10, with Bader's analysis of the density", "program": "our DFT code", "known_error": "In our tests on over 100 crystals, our DFT code's and VASP's mean charges of an element differed by 0.01 e in the median, and by about 0.3 e at most, in perchlorates, where our DFT code's match a calculation with all the electrons."}, "notes": ["Sites are numbered by element in the order of the structure's list, and are given only where an element's atoms differ by 0.05 e or more.", "A Bader charge is not an oxidation state: in a salt it's usually smaller, and in an alloy it also counts how the atoms share the space.", "Our own script averages the atoms' charges, and gives any maximum of the density on a bond between two like atoms of a non-metal or metalloid to those atoms.", "The remaining notes are on the crystal's structure and ground state.", "In a crystal of molecules, the gap in r²SCAN+rVV10 was typically 35 to 45% narrower than by G₀W₀ in our tests."], "caution": "The crystal's structure or ground state is in some doubt; see the notes after the results.", "structure": {"cell": {"a": 8.564, "b": 5.925, "c": 12.03, "beta": 106.78}, "sites": [["C", "2a", 0.0302, 0.0486, 0.3513], ["C", "2a", 0.1566, 0.0717, 0.4691], ["C", "2a", 0.1093, 0.5, 0.1864], ["C", "2a", 0.1759, 0.3547, 1.0091], ["C", "2a", 0.1812, 0.5296, 0.0878], ["C", "2a", 0.2429, 0.3795, 0.9177], ["C", "2a", 0.2557, 0.732, 0.0721], ["C", "2a", 0.3184, 0.5821, 0.9043], ["C", "2a", 0.3572, 0.8465, 0.7225], ["C", "2a", 0.3252, 0.7593, 0.9819], ["C", "2a", 0.4398, 0.8859, 0.6291], ["H", "2a", -0.0476, 0.9018, 0.3487], ["H", "2a", 0.0462, 0.6987, 0.6649], ["H", "2a", -0.0029, 0.4009, 0.1603], ["H", "2a", 0.1022, 0.0591, 0.5404], ["H", "2a", 0.0874, 0.0351, 0.2815], ["H", "2a", 0.0823, 0.6616, 0.2199], ["H", "2a", 0.1172, 0.1968, 1.0191], ["H", "2a", 0.2261, 0.2289, 0.4783], ["H", "2a", 0.1939, 0.4116, 0.259], ["H", "2a", 0.2376, 0.2423, 0.8573], ["H", "2a", 0.261, 0.8697, 0.1325], ["H", "2a", 0.3843, 0.9164, 0.9719], ["H", "2a", 0.4874, 0.0581, 0.6335], ["H", "2a", 0.5354, 0.7621, 0.6315], ["O", "2a", 0.2577, 0.9765, 0.7403], ["O", "2a", 0.2172, 0.6348, 0.484], ["O", "2a", 0.3944, 0.8819, 0.4052], ["S", "2a", 0.3, 0.8484, 0.4866], ["S", "2a", 0.4208, 0.5913, 0.7963]], "relaxed_in": "r²SCAN+rVV10", "starting_structure": "a measured one from the Crystallography Open Database"}, "values": {"mean_charges_e": {"C": 0.02, "H": 0.07, "O": -1.32, "S": 1.38}, "charges_of_unlike_sites_e": {"C1": -0.01, "C2": -0.16, "C3": -0.01, "C4": -0.04, "C5": -0.01, "C6": -0.03, "C7": -0.04, "C8": -0.19, "C9": 0.94, "C10": -0.02, "C11": -0.2, "H1": 0.04, "H2": 0.06, "H3": 0.04, "H4": 0.1, "H5": 0.02, "H6": 0.03, "H7": 0.05, "H8": 0.1, "H9": 0.02, "H10": 0.11, "H11": 0.05, "H12": 0.07, "H13": 0.15, "H14": 0.12, "O1": -1.19, "O2": -1.38, "O3": -1.38, "S1": 2.59, "S2": 0.17}, "mean_basin_volumes_Å3": {"C": 10.2, "H": 6.4, "O": 18.7, "S": 16.5}}, "ground_state": {"method": "r²SCAN+rVV10", "program": "our DFT code", "energy_above_hull_meV_per_atom": 166, "magnetic_order": "none"}, "notes_on_the_results": {"notes": ["The remaining notes are on the crystal's structure and ground state.", "The crystal's relaxation moved far from the starting structure.", "Its volume ends 8% smaller and its cell's a ends 6% shorter than in the measured structure from which it began. The calculation leaves out thermal and zero-point expansion."]}, "run_times": {"this_property": ["Our DFT code, r²SCAN+rVV10 single point with Bader charges (60 atoms, 80 k-points): 33 s on 16 vCPUs (AMD EPYC)."]}}